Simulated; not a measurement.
{"material": "amorphous Si₀.₈Sc₀.₂O₁.₆₃N₀.₁₈ on monolayer WS₂", "family": "amorphous insulators on monolayer channels", "design": {"channel": "WS2", "host": "Si", "guest": "Sc", "share": 0.2, "nitrogen": 0.1}, "what": "one periodic stack of amorphous Si₀.₈Sc₀.₂O₁.₆₃N₀.₁₈ and monolayer WS₂, with two interfaces", "formula": "Sc9W12H8N9O76S24Si36", "method": "A stack is periodic, with one perfect trigonal prismatic sheet of 12 formula units between the two faces of a film of the insulator. The film was melted and quenched alone by the learned potential PET-MAD, with every mass set to 25 u, and four hydrogens on each face, which extra anions balance (two H₂O in an oxide). Restraints kept it within 21 Å, the anions apart, and each hydrogen on an anion near its face. That potential, with D3's dispersion, laid the sheet on the film and set the stack's height. Then r²SCAN+rVV10 relaxed its atoms for up to about eight steps at Γ, and r²SCAN at one other k-point lined up the sheet and the film's middle by the potentials at their atoms. The insulator's edges are medians over 6 cells of the glass alone, which PET-MAD quenched and r²SCAN relaxed. They are from PBE0 with 1/ε∞ of exact exchange, in one snapshot of PET-MAD's zero-point and 300 K vibrations. The sheet is cut from the 2H crystal, as r²SCAN+rVV10 relaxes that. Its edges are the free sheet's in HSE06, each moved as spin–orbit coupling moves r²SCAN's. The code is our DFT code, but for the crystal, the spin–orbit shifts and the glass's ε∞, which are VASP's.", "check_against_measurements": {"summary": "This method failed its check, against 20 barriers for holes by photoemission on MoS₂ and WS₂ of one or more layers. A change of insulator was 1.31 eV off (root mean square), where 0.5 was allowed and predicting no change gives 1.28. The values were 1.0 eV off, and the worst, one each of TiO₂ and ZnO, 2.5 eV. Three changes of channel on silica were 0.95 eV off, against 0.57. Six conduction edges by internal photoemission were from 0.4 eV too low to 1.4 eV too high. These figures are from before hydrogen was tethered to the anions in the melt. The channel's gap, which the barrier for electrons subtracts, is unchecked, as are the density, the permittivity and the bonds.", "properties": {}}, "caveats": ["The barriers rest on the dipoles of the film's faces, which the potential and the assumed amount of hydrogen set, and the standard errors leave that out. The potential feels no long-range field, and nothing keeps a film unpolarised. So a stack's barriers are for the film's middle, between faces whose own can differ by 2 eV. An insulator that is grown on a sheet may meet it quite differently, and its screening of the sheet's gap isn't included.", "A stack has a gap if r²SCAN gives it over 0.3 eV at its one k-point. The others are averaged in, and the mean is unsound if they are the majority.", "By our own rule, a cell is partly crystallised if its cations' strongest Bragg peak is over half a perfect crystal's. Glassy ones have 0.15 to 0.4 of it, and some lie between.", "The hybrid's gaps of these glasses can miss those of real films by about 2 eV either way. Silica's is 9.9 eV against a measured 8.9 (Afanas'ev and Stesmans, 2000).", "The quick quench leaves defects in some films, such as molecules of water, or silicon with under four anions."], "against_photoemission": "This very pair wasn't compared. In the check's SiO₂ on monolayer WS₂, the barrier for holes is 0.97 eV above one group's measured value. In the check's SiO₂ on multilayer WS₂, the insulator's conduction edge over the channel's valence edge is 0.59 eV above one group's measured value, and the barrier for holes is 0.85 eV above one group's measured value. Nitrogen moves the valence edge, and this design may miss by another amount.", "this_stack": {"electron_barrier_ev": 2.561, "hole_barrier_ev": 2.765, "r2scan_gap_at_one_k_point_ev": 2.501}, "mean_of_all_stacks": {"electron_barrier_ev": 2.322, "hole_barrier_ev": 3.002, "percent_with_a_gap": 93.75}, "partly_crystallised": false, "strongest_bragg_peak_of_the_cations": 0.247, "closest_pair_across_without_hydrogen": {"atoms": "S–O", "angstrom": 3.05}, "hydrogens_on_no_anion": 0, "oxygens_with_two_or_more_hydrogens": 0, "silicons_with_under_four_anions": 0, "quench_ps": 13.8, "structure_from_learned_potential": {"lattice_angstrom": [[10.97, 0.0, 0.0], [-5.485, 9.5, 0.0], [0.0, 0.0, 28.394]], "sites_fractional": [["W", 0.1635, 0.6704, 0.0531], ["S", 0.8306, 0.3377, 0.9979], ["S", 0.8298, 0.3375, 0.1081], ["W", 0.331, 0.004, 0.0526], ["S", 0.9975, 0.6708, 0.9979], ["S", 0.9973, 0.6715, 0.1078], ["W", 0.1631, 0.1715, 0.0529], ["S", 0.83, 0.8371, 0.998], ["S", 0.8311, 0.8381, 0.1079], ["W", 0.33, 0.5036, 0.0532], ["S", 0.997, 0.1714, 0.9979], ["S", 0.9967, 0.1709, 0.1082], ["W", 0.4971, 0.8371, 0.0528], ["S", 0.1637, 0.5038, 0.9983], ["S", 0.1639, 0.5046, 0.1083], ["W", 0.4964, 0.3367, 0.0531], ["S", 0.1639, 0.0043, 0.9979], ["S", 0.164, 0.0054, 0.1068], ["W", 0.6639, 0.6713, 0.0533], ["S", 0.3298, 0.3374, 0.9985], ["S", 0.3304, 0.3376, 0.1082], ["W", 0.8305, 0.0045, 0.0529], ["S", 0.4973, 0.6697, 0.9984], ["S", 0.4968, 0.671, 0.1081], ["W", 0.6637, 0.171, 0.0528], ["S", 0.3302, 0.8365, 0.9978], ["S", 0.3307, 0.8376, 0.1075], ["W", 0.8309, 0.5039, 0.053], ["S", 0.4968, 0.1712, 0.9977], ["S", 0.4964, 0.1702, 0.1078], ["W", 0.9967, 0.8372, 0.0528], ["S", 0.664, 0.5045, 0.9987], ["S", 0.6635, 0.5041, 0.108], ["W", 0.9966, 0.3373, 0.0532], ["S", 0.6634, 0.0037, 0.9978], ["S", 0.6631, 0.0039, 0.1078], ["Si", 0.8383, 0.3771, 0.5482], ["O", 0.1949, 0.9509, 0.2865], ["O", 0.4092, 0.6866, 0.3912], ["Si", 0.1354, 0.814, 0.2496], ["O", 0.6101, 0.9743, 0.4068], ["O", 0.207, 0.9603, 0.4896], ["O", 0.7645, 0.2099, 0.5436], ["O", 0.6506, 0.5345, 0.72], ["Sc", 0.0461, 0.0025, 0.8056], ["Sc", 0.0589, 0.8384, 0.6288], ["O", 0.867, 0.7686, 0.5961], ["O", 0.4552, 0.964, 0.7614], ["Si", 0.958, 0.5452, 0.4627], ["Si", 0.4467, 0.8489, 0.3965], ["N", 0.6545, 0.1927, 0.3463], ["O", 0.9366, 0.3286, 0.7513], ["O", 0.793, 0.7681, 0.3882], ["Si", 0.1373, 0.1919, 0.6502], ["Si", 0.2148, 0.1204, 0.3995], ["O", 0.5046, 0.2199, 0.5864], ["Si", 0.6032, 0.393, 0.5884], ["Si", 0.1503, 0.551, 0.5376], ["Si", 0.1247, 0.0515, 0.2991], ["O", 0.105, 0.6123, 0.4927], ["O", 0.6994, 0.8169, 0.6716], ["N", 0.4827, 0.8086, 0.6254], ["O", 0.0464, 0.856, 0.7667], ["O", 0.9763, 0.9604, 0.3245], ["O", 0.5103, 0.6617, 0.5533], ["N", 0.4721, 0.8984, 0.5472], ["O", 0.2087, 0.566, 0.3267], ["O", 0.3491, 0.4314, 0.8304], ["Si", 0.3389, 0.9878, 0.4558], ["O", 0.2166, 0.4534, 0.5248], ["Si", 0.545, 0.088, 0.723], ["N", 0.2646, 0.9014, 0.6155], ["O", 0.9938, 0.266, 0.4731], ["N", 0.1778, 0.4133, 0.4071], ["O", 0.1078, 0.2345, 0.7857], ["O", 0.5086, 0.3133, 0.3334], ["N", 0.8801, 0.5601, 0.7661], ["N", 0.862, 0.9232, 0.8439], ["Si", 0.3518, 0.8243, 0.5937], ["Si", 0.8529, 0.6431, 0.2973], ["O", 0.4801, 0.4365, 0.9064], ["N", 0.0747, 0.0533, 0.4312], ["O", 0.1865, 0.1947, 0.5116], ["Si", 0.8432, 0.6493, 0.3925], ["O", 0.3571, 0.5938, 0.2478], ["O", 0.7391, 0.7029, 0.7892], ["Si", 0.4397, 0.5327, 0.8741], ["Si", 0.002, 0.3251, 0.4205], ["O", 0.076, 0.5266, 0.8111], ["Sc", 0.4219, 0.0727, 0.3375], ["O", 0.4088, 0.898, 0.3471], ["O", 0.2181, 0.7316, 0.2591], ["Si", 0.1077, 0.0361, 0.4873], ["N", 0.2378, 0.1653, 0.3397], ["O", 0.3397, 0.709, 0.7983], ["Sc", 0.475, 0.35, 0.6987], ["O", 0.4805, 0.1149, 0.4761], ["O", 0.2287, 0.6656, 0.5776], ["O", 0.798, 0.3377, 0.8266], ["Si", 0.8287, 0.8303, 0.5482], ["O", 0.6188, 0.8675, 0.7996], ["O", 0.0671, 0.2122, 0.6048], ["O", 0.7448, 0.962, 0.3376], ["O", 0.1456, 0.6891, 0.7356], ["O", 0.5923, 0.4681, 0.6361], ["O", 0.5215, 0.1687, 0.8451], ["O", 0.966, 0.7081, 0.2548], ["O", 0.621, 0.422, 0.8051], ["O", 0.476, 0.7627, 0.7203], ["Si", 0.6356, 0.2811, 0.81], ["O", 0.973, 0.9493, 0.5238], ["O", 0.1207, 0.0323, 0.649], ["O", 0.3352, 0.5741, 0.9017], ["O", 0.5626, 0.4513, 0.5432], ["O", 0.8845, 0.1966, 0.3871], ["O", 0.7222, 0.4804, 0.3857], ["O", 0.0834, 0.4532, 0.2448], ["Si", 0.4774, 0.8298, 0.7711], ["O", 0.9496, 0.7201, 0.6857], ["Si", 0.8118, 0.8579, 0.3391], ["O", 0.7351, 0.9029, 0.5648], ["O", 0.7354, 0.7044, 0.5114], ["Si", 0.5744, 0.8547, 0.6759], ["Si", 0.5673, 0.5858, 0.517], ["Si", 0.701, 0.7943, 0.8255], ["O", 0.5847, 0.6772, 0.861], ["Si", 0.5625, 0.822, 0.5706], ["Sc", 0.2746, 0.3777, 0.4666], ["Si", 0.7213, 0.5557, 0.7718], ["O", 0.1208, 0.1221, 0.2493], ["O", 0.7616, 0.4691, 0.2967], ["Si", 0.3784, 0.3297, 0.3544], ["O", 0.3506, 0.2887, 0.4112], ["Sc", 0.5569, 0.1055, 0.536], ["O", 0.9435, 0.6816, 0.3461], ["Si", 0.0095, 0.7134, 0.7392], ["O", 0.1732, 0.8766, 0.197], ["O", 0.834, 0.4551, 0.5004], ["O", 0.3507, 0.8522, 0.4401], ["Si", 0.197, 0.6046, 0.7704], ["O", 0.3111, 0.2777, 0.6525], ["Si", 0.0771, 0.3166, 0.7419], ["Si", 0.7261, 0.0874, 0.3686], ["O", 0.3112, 0.0399, 0.4023], ["Sc", 0.7403, 0.6671, 0.6612], ["Si", 0.6798, 0.3628, 0.3428], ["Sc", 0.0398, 0.2483, 0.5394], ["Si", 0.918, 0.4351, 0.7887], ["O", 0.635, 0.2272, 0.7558], ["Sc", 0.3421, 0.1039, 0.6315], ["O", 0.3604, 0.3055, 0.7535], ["O", 0.9299, 0.6651, 0.4402], ["Si", 0.2179, 0.5863, 0.2702], ["O", 0.6227, 0.0226, 0.6908], ["O", 0.3847, 0.4744, 0.3422], ["O", 0.952, 0.4442, 0.4206], ["O", 0.7659, 0.4264, 0.5881], ["O", 0.472, 0.5284, 0.4714], ["Si", 0.2776, 0.2847, 0.8018], ["Si", 0.2883, 0.5355, 0.3693], ["O", 0.2391, 0.1407, 0.8294], ["O", 0.2056, 0.4804, 0.7413], ["O", 0.4622, 0.1473, 0.69], ["O", 0.7607, 0.7254, 0.2999], ["O", 0.0013, 0.4279, 0.5623], ["O", 0.0705, 0.2279, 0.6961], ["H", 0.4258, 0.5968, 0.2695], ["H", 0.9919, 0.4408, 0.2515], ["H", 0.1567, 0.9517, 0.1876], ["H", 0.0949, 0.194, 0.2487], ["H", 0.2758, 0.5936, 0.8819], ["H", 0.4253, 0.1514, 0.8438], ["H", 0.8584, 0.9907, 0.8677], ["H", 0.5632, 0.4807, 0.9258]]}, "structure_after_r2scan": {"lattice_angstrom": [[10.97, 0.0, 0.0], [-5.485, 9.5, 0.0], [0.0, 0.0, 28.394]], "sites_fractional": [["W", 0.166, 0.7083, 0.0566], ["S", 0.8328, 0.3747, 0.0013], ["S", 0.8324, 0.3749, 0.112], ["W", 0.333, 0.0414, 0.0565], ["S", 0.9994, 0.7081, 0.0012], ["S", 0.9986, 0.7073, 0.1117], ["W", 0.1659, 0.2089, 0.0567], ["S", 0.8325, 0.875, 0.0014], ["S", 0.8329, 0.8751, 0.112], ["W", 0.3327, 0.5418, 0.0568], ["S", 0.9993, 0.2087, 0.0014], ["S", 0.9992, 0.2084, 0.112], ["W", 0.4997, 0.8748, 0.0564], ["S", 0.1661, 0.5416, 0.0015], ["S", 0.166, 0.542, 0.1122], ["W", 0.4984, 0.3744, 0.0568], ["S", 0.1659, 0.0418, 0.0014], ["S", 0.166, 0.0423, 0.1113], ["W", 0.666, 0.7087, 0.0568], ["S", 0.3318, 0.3751, 0.0017], ["S", 0.3324, 0.375, 0.1122], ["W", 0.8328, 0.0417, 0.0567], ["S", 0.4995, 0.7079, 0.0014], ["S", 0.4995, 0.7087, 0.1121], ["W", 0.6659, 0.2083, 0.0566], ["S", 0.3327, 0.8747, 0.0011], ["S", 0.3338, 0.8749, 0.1115], ["W", 0.8329, 0.5413, 0.0565], ["S", 0.4992, 0.2085, 0.0013], ["S", 0.499, 0.2078, 0.1119], ["W", 0.9989, 0.8744, 0.0565], ["S", 0.6659, 0.5416, 0.0018], ["S", 0.6659, 0.5414, 0.1118], ["W", 0.9993, 0.3751, 0.0568], ["S", 0.6664, 0.0419, 0.0012], ["S", 0.6659, 0.0415, 0.1118], ["Si", 0.8413, 0.3696, 0.547], ["O", 0.1942, 0.9363, 0.2888], ["O", 0.4111, 0.6782, 0.3896], ["Si", 0.1352, 0.8054, 0.2494], ["O", 0.6116, 0.9656, 0.406], ["O", 0.2109, 0.9534, 0.4889], ["O", 0.7696, 0.2023, 0.5429], ["O", 0.6499, 0.5263, 0.719], ["Sc", 0.0442, 0.9892, 0.8059], ["Sc", 0.0593, 0.8299, 0.6271], ["O", 0.8654, 0.7556, 0.5947], ["O", 0.455, 0.9544, 0.7604], ["Si", 0.9593, 0.5356, 0.4609], ["Si", 0.4485, 0.8404, 0.3952], ["N", 0.6545, 0.1839, 0.3457], ["O", 0.9366, 0.3192, 0.7497], ["O", 0.7921, 0.7594, 0.3877], ["Si", 0.1377, 0.1834, 0.6492], ["Si", 0.2188, 0.1135, 0.3987], ["O", 0.5074, 0.2109, 0.5849], ["Si", 0.6047, 0.3843, 0.5871], ["Si", 0.1536, 0.5442, 0.5359], ["Si", 0.1247, 0.0387, 0.2992], ["O", 0.1066, 0.6032, 0.4907], ["O", 0.7008, 0.8082, 0.6706], ["N", 0.4851, 0.8008, 0.6241], ["O", 0.0465, 0.8469, 0.7654], ["O", 0.9761, 0.9518, 0.3246], ["O", 0.5121, 0.6534, 0.5524], ["N", 0.4759, 0.8916, 0.546], ["O", 0.2109, 0.5612, 0.3252], ["O", 0.3492, 0.42, 0.83], ["Si", 0.3419, 0.9799, 0.4546], ["O", 0.2176, 0.4446, 0.5234], ["Si", 0.5445, 0.0781, 0.7219], ["N", 0.2656, 0.8933, 0.6141], ["O", 0.9974, 0.2593, 0.4715], ["N", 0.1795, 0.4042, 0.4049], ["O", 0.1076, 0.2265, 0.7854], ["O", 0.5099, 0.3047, 0.3321], ["N", 0.8795, 0.5511, 0.7647], ["N", 0.8599, 0.9117, 0.844], ["Si", 0.3548, 0.8175, 0.5923], ["Si", 0.8526, 0.635, 0.297], ["O", 0.4876, 0.4223, 0.904], ["N", 0.0797, 0.0486, 0.4307], ["O", 0.1861, 0.1857, 0.5116], ["Si", 0.8424, 0.6408, 0.3921], ["O", 0.3018, 0.5334, 0.2404], ["O", 0.7394, 0.6944, 0.7884], ["Si", 0.4416, 0.5184, 0.8741], ["Si", 0.0041, 0.3166, 0.4187], ["O", 0.075, 0.5168, 0.8095], ["Sc", 0.4224, 0.0644, 0.3359], ["O", 0.4114, 0.8909, 0.346], ["O", 0.2156, 0.7191, 0.2558], ["Si", 0.1101, 0.028, 0.4868], ["N", 0.239, 0.1568, 0.3385], ["O", 0.3393, 0.6993, 0.7972], ["Sc", 0.4748, 0.34, 0.6986], ["O", 0.4842, 0.1073, 0.4747], ["O", 0.2322, 0.6599, 0.5754], ["O", 0.7978, 0.3285, 0.8249], ["Si", 0.8291, 0.8191, 0.5469], ["O", 0.6186, 0.8576, 0.7987], ["O", 0.0686, 0.2074, 0.604], ["O", 0.7442, 0.9533, 0.3365], ["O", 0.1458, 0.6796, 0.7343], ["O", 0.5934, 0.457, 0.6352], ["O", 0.5228, 0.1593, 0.8439], ["O", 0.9657, 0.6992, 0.2545], ["O", 0.6207, 0.4131, 0.8039], ["O", 0.4769, 0.7536, 0.7192], ["Si", 0.6355, 0.2724, 0.8087], ["O", 0.9755, 0.9365, 0.523], ["O", 0.1192, 0.023, 0.6466], ["O", 0.3379, 0.5529, 0.9051], ["O", 0.563, 0.4425, 0.5421], ["O", 0.8855, 0.1872, 0.3859], ["O", 0.7212, 0.4719, 0.3849], ["O", 0.0383, 0.4397, 0.2516], ["Si", 0.4774, 0.82, 0.7701], ["O", 0.9507, 0.7123, 0.6844], ["Si", 0.811, 0.8491, 0.3385], ["O", 0.7378, 0.8939, 0.5635], ["O", 0.7356, 0.6949, 0.5095], ["Si", 0.5755, 0.8457, 0.6749], ["Si", 0.5674, 0.5767, 0.5158], ["Si", 0.6994, 0.7838, 0.825], ["O", 0.5813, 0.6663, 0.8599], ["Si", 0.5652, 0.814, 0.5695], ["Sc", 0.2735, 0.3672, 0.4651], ["Si", 0.721, 0.5471, 0.7708], ["O", 0.1212, 0.1011, 0.2477], ["O", 0.7633, 0.4606, 0.2961], ["Si", 0.3796, 0.3218, 0.3527], ["O", 0.3535, 0.282, 0.4095], ["Sc", 0.5618, 0.0981, 0.5345], ["O", 0.9433, 0.6737, 0.3457], ["Si", 0.0098, 0.704, 0.7379], ["O", 0.1729, 0.8802, 0.1985], ["O", 0.8355, 0.4438, 0.4985], ["O", 0.3523, 0.8436, 0.4388], ["Si", 0.1968, 0.5949, 0.7693], ["O", 0.3113, 0.2672, 0.6518], ["Si", 0.0779, 0.3076, 0.7411], ["Si", 0.7266, 0.079, 0.3676], ["O", 0.3148, 0.0325, 0.4013], ["Sc", 0.7404, 0.6572, 0.6603], ["Si", 0.6805, 0.3542, 0.3421], ["Sc", 0.0403, 0.2414, 0.5386], ["Si", 0.9175, 0.4255, 0.7869], ["O", 0.634, 0.2188, 0.7542], ["Sc", 0.3435, 0.0965, 0.6299], ["O", 0.359, 0.2926, 0.7531], ["O", 0.9304, 0.6561, 0.4393], ["Si", 0.1917, 0.5638, 0.2689], ["O", 0.6232, 0.0133, 0.69], ["O", 0.3852, 0.4659, 0.3401], ["O", 0.9537, 0.4358, 0.4184], ["O", 0.768, 0.4193, 0.5863], ["O", 0.4712, 0.5185, 0.4703], ["Si", 0.2758, 0.2734, 0.8014], ["Si", 0.2899, 0.528, 0.3672], ["O", 0.2363, 0.1292, 0.829], ["O", 0.2066, 0.4712, 0.7402], ["O", 0.4615, 0.1366, 0.6886], ["O", 0.7608, 0.7173, 0.2992], ["O", 0.0045, 0.4231, 0.5612], ["O", 0.0716, 0.2171, 0.6957], ["H", 0.3901, 0.5595, 0.2554], ["H", 0.9549, 0.4438, 0.259], ["H", 0.1548, 0.9567, 0.1934], ["H", 0.0848, 0.164, 0.2434], ["H", 0.2904, 0.5939, 0.8888], ["H", 0.4263, 0.1409, 0.8438], ["H", 0.8581, 0.9752, 0.8698], ["H", 0.5673, 0.4686, 0.9248]]}, "definitions": "The barrier for holes is the channel's valence edge less the insulator's, and that for electrons is the insulator's conduction edge less the channel's. By our own rule, the glass's valence edge passes over one filled level for every 20 anions, which in oxides usually puts it 0.2 to 0.7 eV under the highest, and with nitrogen can put it further. Its conduction edge passes over up to as many empty levels that are spread over fewer than ten atoms.", "run_times": ["r²SCAN and HSE06 on the channel in our DFT code, 2 runs (3 to 12 atoms): 22 to 28 s each on 16 vCPUs (AMD EPYC, Intel Xeon).", "melt, quench and vibrations of the glass with PET-MAD, 6 runs (115 atoms): 2,435 to 3,350 s each on 4 vCPUs (AMD EPYC).", "r²SCAN relaxation of the glass in our DFT code, 6 runs (115 atoms): 192 to 335 s each on 16 vCPUs (AMD EPYC, Intel Xeon).", "levels of the glass in our DFT code, once with HSE06 and twice with dielectric-dependent PBE0, 6 runs (115 atoms): 290 to 438 s each on 16 vCPUs (AMD EPYC, Intel Xeon).", "melt and quench of the film with PET-MAD, 16 runs (138 atoms): 1,640 to 3,839 s each on 4 vCPUs (AMD EPYC).", "relaxation of the sheet on the film with PET-MAD and D3, 16 runs (174 atoms): 450 to 1,031 s each on 4 vCPUs (AMD EPYC).", "r²SCAN+rVV10 relaxation of the stack in our DFT code, 16 runs (174 atoms): 57 to 226 s each on 16 vCPUs (AMD EPYC, Intel Xeon)."]}